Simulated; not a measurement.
{"formula": "AuPaBr6", "space_group": "P-1", "property": "Mössbauer parameters", "of": {"nucleus": "197Au"}, "method": {"name": "r²SCAN+rVV10", "program": "dft", "known_error": "Those of linear gold(I) were 11 to 38% too small, and those of square-planar gold(III) up to 1.9 mm/s off, most of all where the measured one is near zero."}, "notes": ["Spin–orbit coupling is left out, which can move the gradients at and beside Au and Pa. In our tests it moved some heavy elements' by next to nothing, and Bi's in Bi₂Se₃ by over half.", "The remaining notes are on the crystal's structure and ground state.", "Few compounds of Pa have been made, so a missing competing phase is likelier than usual.", "Where empty 5f levels set the gap, that in r²SCAN+rVV10 can be far narrower than a hybrid functional's, and we haven't tested it against measurement.", "With spin–orbit coupling a gap in r²SCAN+rVV10 is usually too narrow, so it needn't be nearer the real one than the gap without."], "values": {"sites": {"Au": {"isomer_shift_mm_per_s": null, "quadrupole_splitting_mm_per_s": -3.5, "Vzz_1e21_V_per_m2": -32.4, "asymmetry": 0.34, "Vzz_axis": "towards a neighbouring Br"}}}, "structure": {"cell": {"a": 7.103, "b": 6.623, "c": 7.311, "alpha": 111.1, "beta": 94.46, "gamma": 120.01}, "sites": [["Au", "1a", 0, 0, 0], ["Pa", "1d", 0.5, 0, 0], ["Br", "2i", 0.1075, 0.839, 0.7016], ["Br", "2i", 0.2623, 0.799, 0.2278], ["Br", "2i", 0.4196, 0.534, 0.7556]], "relaxed_in": "r²SCAN+rVV10", "starting_structure": "a calculated one from the Alexandria database"}, "ground_state": {"method": "r²SCAN+rVV10", "program": "dft", "energy_above_hull_meV_per_atom": 16, "magnetic_order": "none"}, "notes_on_the_results": {"notes": ["The parameters are for atoms at rest. Velocities are for the γ ray of 77.3 keV. The splitting has the sign of eQVzz, for the ground level's tabulated quadrupole moment Q of +547 mb (Stone, IAEA, INDC(NDS)-0833, 2021).", "At Au the isomer shift comes out as −0.69 mm/s.", "By Löwdin's projections in the DFT code, Au's d orbitals hold 9.73 electrons, and dxy + dx²−y² − (dxz + dyz)/2 − dz² is +0.19, with z along the axis of Vzz. These counts move charge from anions to cations, so they compare only between sites with like neighbours, and to about 0.03 electron. A positive imbalance makes Vzz more positive, but uneven p orbitals, which aren't counted, often outweigh it.", "The isomer shift is against a source in Pt, from the density at the nucleus by a straight line that is fitted to the measured shifts of 12 sites. It misses those by nearly a fifth of their range, so the shift isn't given as a value."]}, "run_times": {"this_property": ["r²SCAN+rVV10 single point with electric field gradients (8 atoms, 180 k-points): 72 s on 4 vCPUs (Intel Xeon).", "r²SCAN+rVV10 single point (8 atoms, 180 k-points): 20 s on 16 vCPUs (Intel Xeon).", "Together these used 10 vCPU-minutes."]}}